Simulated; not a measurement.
{"material": "amorphous Al₀.₇Y₀.₃O₁.₅ on 4H-SiC", "family": "amorphous insulators on GaN and silicon carbide", "design": {"channel": "4H-SiC", "host": "Al", "guest": "Y", "share": 0.3, "nitrogen": 0}, "what": "one periodic stack of amorphous Al₀.₇Y₀.₃O₁.₅ and 4H-SiC(0001), with two interfaces", "formula": "Al31Y13C120H24O78Si120", "method": "Quenched from the melt with the learned potential PET-MAD, and partly relaxed in r²SCAN with the channel's inner planes held. The barriers use this stack's line-up, HSE06 edges for the channel, and dielectric-dependent PBE0 edges for the vibrating glass. The channel is two mirrored halves, whose backs are capped with hydrogen and face each other across a gap.", "check_against_measurements": {"summary": "Barriers for holes were compared with 18 photoemission values from three groups, mostly of simple oxides on GaN. A change of insulator within one group's values was 0.63 eV off, against 1.03 eV for predicting no change, but among the metal oxides alone it was hardly better than predicting no change. Barriers for electrons failed the same check (1.6 eV off, no better than no change), and oxynitrides, the interface's own dipole and the other properties are unchecked.", "properties": {"barrier for holes": {"bar": "missed, with an error in a change of 0.63 eV, where 0.5 was allowed and predicting no change gives 1.03", "least_change_taken_as_resolved": "0.65 eV"}}, "failed": {"barrier for electrons": "an error in a change of 1.63 eV, against a bar of 0.50 and 1.60 for predicting no change"}}, "known_limit": "Against 12 measured cases on GaN and SiC, ten of this method's conduction edges were within about 0.8 eV, as often high as low. MgO's was about 3 eV too low, and that of an oxide of Al and Ti 1.5 eV too high. So a change in the barrier for electrons between insulators was no better than predicting none.", "caveats": ["By our own rule, a cell is partly crystallised if its cations' strongest Bragg peak is over half a perfect crystal's. Glassy ones have 0.15 to 0.4 of it, and some lie between.", "The hybrid's gaps of these glasses can miss those of real films by about 2 eV either way. Silica's is 9.9 eV against a measured 8.9 (Afanas'ev and Stesmans, 2000), and MgO's barriers on GaN are 2.3 eV for holes and 0.1 for electrons, against a measured 1.2 and 2.8 (Supardan and colleagues, 2019)."], "against_photoemission": "This very pair wasn't compared. In the check's Al₂O₃ on 4H-SiC, the insulator's conduction edge over the channel's valence edge is 0.82 eV below one group's measured value, and the barrier for holes is 0.71 eV above one group's measured value. This design may miss by another amount.", "quench_ps": 13.8, "partly_crystallised": false, "strongest_bragg_peak_of_the_cations": 0.308, "barriers_ev": {"electrons": 0.571, "holes": 2.868}, "r2scan_gap_at_one_k_point_ev": 3.022, "largest_force_left_ev_angstrom": 0.075, "structure_from_learned_potential": {"lattice_angstrom": [[9.228, 5.328, 0.0], [-9.228, 5.328, 0.0], [0.0, 0.0, 45.202]], "sites_fractional": [["Si", 0.9984, 0.5003, 0.6066], ["Si", 0.1617, 0.8309, 0.6074], ["Si", 0.0033, 0.0061, 0.6081], ["Si", 0.1669, 0.3395, 0.606], ["Si", 0.3338, 0.6738, 0.607], ["Si", 0.3294, 0.1645, 0.6055], ["Si", 0.4995, 0.4995, 0.6061], ["Si", 0.6671, 0.8362, 0.606], ["Si", 0.5016, 0.0019, 0.6076], ["Si", 0.6608, 0.3305, 0.6063], ["Si", 0.8295, 0.6657, 0.6045], ["Si", 0.8349, 0.1694, 0.6055], ["C", 0.1646, 0.6671, 0.5925], ["C", 0.3312, 0.9976, 0.5936], ["C", 0.1663, 0.17, 0.5924], ["C", 0.3359, 0.5054, 0.5933], ["C", 0.5012, 0.837, 0.5926], ["C", 0.4966, 0.3323, 0.5922], ["C", 0.6639, 0.6666, 0.5924], ["C", 0.8354, 0.0018, 0.5929], ["C", 0.666, 0.1677, 0.5925], ["C", 0.8294, 0.498, 0.5925], ["C", 0.9975, 0.8353, 0.5931], ["C", 0.9999, 0.3362, 0.592], ["Si", 0.1663, 0.6668, 0.5509], ["Si", 0.3328, 0.999, 0.5511], ["Si", 0.1662, 0.167, 0.5507], ["Si", 0.3339, 0.5012, 0.5509], ["Si", 0.5001, 0.8342, 0.5508], ["Si", 0.4993, 0.3331, 0.5504], ["Si", 0.6659, 0.6665, 0.5504], ["Si", 0.834, 0.0002, 0.5509], ["Si", 0.6664, 0.1668, 0.5507], ["Si", 0.8327, 0.4992, 0.5506], ["Si", 0.9998, 0.834, 0.5509], ["Si", 1.0, 0.3341, 0.5505], ["C", 0.1667, 0.5, 0.5368], ["C", 0.3333, 0.8333, 0.5368], ["C", 0.1667, 1.0, 0.5368], ["C", 0.3333, 0.3333, 0.5368], ["C", 0.5, 0.6667, 0.5368], ["C", 0.5, 0.1667, 0.5368], ["C", 0.6667, 0.5, 0.5368], ["C", 0.8333, 0.8333, 0.5368], ["C", 0.6667, 1.0, 0.5368], ["C", 0.8333, 0.3333, 0.5368], ["C", 0.0, 0.6667, 0.5368], ["C", 0.0, 0.1667, 0.5368], ["Si", 0.1667, 0.5, 0.4949], ["Si", 0.3333, 0.8333, 0.4949], ["Si", 0.1667, 1.0, 0.4949], ["Si", 0.3333, 0.3333, 0.4949], ["Si", 0.5, 0.6667, 0.4949], ["Si", 0.5, 0.1667, 0.4949], ["Si", 0.6667, 0.5, 0.4949], ["Si", 0.8333, 0.8333, 0.4949], ["Si", 0.6667, 1.0, 0.4949], ["Si", 0.8333, 0.3333, 0.4949], ["Si", 0.0, 0.6667, 0.4949], ["Si", 0.0, 0.1667, 0.4949], ["C", 0.1667, 0.6667, 0.4809], ["C", 0.3333, 0.0, 0.4809], ["C", 0.1667, 0.1667, 0.4809], ["C", 0.3333, 0.5, 0.4809], ["C", 0.5, 0.8333, 0.4809], ["C", 0.5, 0.3333, 0.4809], ["C", 0.6667, 0.6667, 0.4809], ["C", 0.8333, 0.0, 0.4809], ["C", 0.6667, 0.1667, 0.4809], ["C", 0.8333, 0.5, 0.4809], ["C", 0.0, 0.8333, 0.4809], ["C", 0.0, 0.3333, 0.4809], ["Si", 0.1667, 0.6667, 0.4391], ["Si", 0.3333, 0.0, 0.4391], ["Si", 0.1667, 0.1667, 0.4391], ["Si", 0.3333, 0.5, 0.4391], ["Si", 0.5, 0.8333, 0.4391], ["Si", 0.5, 0.3333, 0.4391], ["Si", 0.6667, 0.6667, 0.4391], ["Si", 0.8333, 0.0, 0.4391], ["Si", 0.6667, 0.1667, 0.4391], ["Si", 0.8333, 0.5, 0.4391], ["Si", 0.0, 0.8333, 0.4391], ["Si", 0.0, 0.3333, 0.4391], ["C", 1.0, 0.5, 0.4253], ["C", 0.1667, 0.8333, 0.4253], ["C", 0.0, 0.0, 0.4253], ["C", 0.1667, 0.3333, 0.4253], ["C", 0.3333, 0.6667, 0.4253], ["C", 0.3333, 0.1667, 0.4253], ["C", 0.5, 0.5, 0.4253], ["C", 0.6667, 0.8333, 0.4253], ["C", 0.5, 1.0, 0.4253], ["C", 0.6667, 0.3333, 0.4253], ["C", 0.8333, 0.6667, 0.4253], ["C", 0.8333, 0.1667, 0.4253], ["Si", 1.0, 0.5, 0.3835], ["Si", 0.1667, 0.8333, 0.3835], ["Si", 0.0, 0.0, 0.3835], ["Si", 0.1667, 0.3333, 0.3835], ["Si", 0.3333, 0.6667, 0.3835], ["Si", 0.3333, 0.1667, 0.3835], ["Si", 0.5, 0.5, 0.3835], ["Si", 0.6667, 0.8333, 0.3835], ["Si", 0.5, 1.0, 0.3835], ["Si", 0.6667, 0.3333, 0.3835], ["Si", 0.8333, 0.6667, 0.3835], ["Si", 0.8333, 0.1667, 0.3835], ["C", 0.1667, 0.6667, 0.3695], ["C", 0.3333, 0.0, 0.3695], ["C", 0.1667, 0.1667, 0.3695], ["C", 0.3333, 0.5, 0.3695], ["C", 0.5, 0.8333, 0.3695], ["C", 0.5, 0.3333, 0.3695], ["C", 0.6667, 0.6667, 0.3695], ["C", 0.8333, 0.0, 0.3695], ["C", 0.6667, 0.1667, 0.3695], ["C", 0.8333, 0.5, 0.3695], ["C", 0.0, 0.8333, 0.3695], ["C", 0.0, 0.3333, 0.3695], ["H", 0.1667, 0.6667, 0.3458], ["H", 0.3333, 0.0, 0.3458], ["H", 0.1667, 0.1667, 0.3458], ["H", 0.3333, 0.5, 0.3458], ["H", 0.5, 0.8333, 0.3458], ["H", 0.5, 0.3333, 0.3458], ["H", 0.6667, 0.6667, 0.3458], ["H", 0.8333, 0.0, 0.3458], ["H", 0.6667, 0.1667, 0.3458], ["H", 0.8333, 0.5, 0.3458], ["H", 0.0, 0.8333, 0.3458], ["H", 0.0, 0.3333, 0.3458], ["Si", 0.0014, 0.5005, 0.9979], ["Si", 0.162, 0.8343, 0.0009], ["Si", 0.0025, 0.0046, 0.0015], ["Si", 0.1666, 0.3356, 0.9987], ["Si", 0.336, 0.6734, 0.9986], ["Si", 0.3313, 0.174, 0.9978], ["Si", 0.5018, 0.5083, 0.9982], ["Si", 0.6688, 0.8375, 0.0018], ["Si", 0.4997, 0.0025, 0.0018], ["Si", 0.6651, 0.3416, 0.9994], ["Si", 0.8349, 0.6701, 0.9993], ["Si", 0.8412, 0.1745, 0.0001], ["C", 0.1669, 0.6684, 0.0132], ["C", 0.3321, 0.0049, 0.0131], ["C", 0.1675, 0.1709, 0.0139], ["C", 0.3334, 0.5047, 0.0121], ["C", 0.5013, 0.8365, 0.0145], ["C", 0.4979, 0.338, 0.013], ["C", 0.6688, 0.67, 0.014], ["C", 0.8357, 0.0053, 0.0143], ["C", 0.6688, 0.1721, 0.0126], ["C", 0.8358, 0.504, 0.0126], ["C", 0.9984, 0.8358, 0.0145], ["C", 0.0037, 0.3387, 0.0141], ["Si", 0.1665, 0.6661, 0.0553], ["Si", 0.333, 0.0014, 0.0555], ["Si", 0.1672, 0.1676, 0.0557], ["Si", 0.3331, 0.5009, 0.0548], ["Si", 0.4998, 0.8332, 0.0561], ["Si", 0.4993, 0.3341, 0.0551], ["Si", 0.667, 0.6665, 0.0557], ["Si", 0.834, 0.0011, 0.0561], ["Si", 0.6672, 0.168, 0.0554], ["Si", 0.834, 0.5009, 0.0551], ["Si", 0.9993, 0.8334, 0.0561], ["Si", 0.0011, 0.3347, 0.0556], ["C", 0.1667, 0.5, 0.0695], ["C", 0.3333, 0.8333, 0.0695], ["C", 0.1667, 1.0, 0.0695], ["C", 0.3333, 0.3333, 0.0695], ["C", 0.5, 0.6667, 0.0695], ["C", 0.5, 0.1667, 0.0695], ["C", 0.6667, 0.5, 0.0695], ["C", 0.8333, 0.8333, 0.0695], ["C", 0.6667, 1.0, 0.0695], ["C", 0.8333, 0.3333, 0.0695], ["C", 0.0, 0.6667, 0.0695], ["C", 0.0, 0.1667, 0.0695], ["Si", 0.1667, 0.5, 0.1114], ["Si", 0.3333, 0.8333, 0.1114], ["Si", 0.1667, 1.0, 0.1114], ["Si", 0.3333, 0.3333, 0.1114], ["Si", 0.5, 0.6667, 0.1114], ["Si", 0.5, 0.1667, 0.1114], ["Si", 0.6667, 0.5, 0.1114], ["Si", 0.8333, 0.8333, 0.1114], ["Si", 0.6667, 1.0, 0.1114], ["Si", 0.8333, 0.3333, 0.1114], ["Si", 0.0, 0.6667, 0.1114], ["Si", 0.0, 0.1667, 0.1114], ["C", 0.1667, 0.6667, 0.1254], ["C", 0.3333, 0.0, 0.1254], ["C", 0.1667, 0.1667, 0.1254], ["C", 0.3333, 0.5, 0.1254], ["C", 0.5, 0.8333, 0.1254], ["C", 0.5, 0.3333, 0.1254], ["C", 0.6667, 0.6667, 0.1254], ["C", 0.8333, 0.0, 0.1254], ["C", 0.6667, 0.1667, 0.1254], ["C", 0.8333, 0.5, 0.1254], ["C", 0.0, 0.8333, 0.1254], ["C", 0.0, 0.3333, 0.1254], ["Si", 0.1667, 0.6667, 0.1671], ["Si", 0.3333, 0.0, 0.1671], ["Si", 0.1667, 0.1667, 0.1671], ["Si", 0.3333, 0.5, 0.1671], ["Si", 0.5, 0.8333, 0.1671], ["Si", 0.5, 0.3333, 0.1671], ["Si", 0.6667, 0.6667, 0.1671], ["Si", 0.8333, 0.0, 0.1671], ["Si", 0.6667, 0.1667, 0.1671], ["Si", 0.8333, 0.5, 0.1671], ["Si", 0.0, 0.8333, 0.1671], ["Si", 0.0, 0.3333, 0.1671], ["C", 1.0, 0.5, 0.1809], ["C", 0.1667, 0.8333, 0.1809], ["C", 0.0, 0.0, 0.1809], ["C", 0.1667, 0.3333, 0.1809], ["C", 0.3333, 0.6667, 0.1809], ["C", 0.3333, 0.1667, 0.1809], ["C", 0.5, 0.5, 0.1809], ["C", 0.6667, 0.8333, 0.1809], ["C", 0.5, 1.0, 0.1809], ["C", 0.6667, 0.3333, 0.1809], ["C", 0.8333, 0.6667, 0.1809], ["C", 0.8333, 0.1667, 0.1809], ["Si", 1.0, 0.5, 0.2228], ["Si", 0.1667, 0.8333, 0.2228], ["Si", 0.0, 0.0, 0.2228], ["Si", 0.1667, 0.3333, 0.2228], ["Si", 0.3333, 0.6667, 0.2228], ["Si", 0.3333, 0.1667, 0.2228], ["Si", 0.5, 0.5, 0.2228], ["Si", 0.6667, 0.8333, 0.2228], ["Si", 0.5, 1.0, 0.2228], ["Si", 0.6667, 0.3333, 0.2228], ["Si", 0.8333, 0.6667, 0.2228], ["Si", 0.8333, 0.1667, 0.2228], ["C", 0.1667, 0.6667, 0.2368], ["C", 0.3333, 0.0, 0.2368], ["C", 0.1667, 0.1667, 0.2368], ["C", 0.3333, 0.5, 0.2368], ["C", 0.5, 0.8333, 0.2368], ["C", 0.5, 0.3333, 0.2368], ["C", 0.6667, 0.6667, 0.2368], ["C", 0.8333, 0.0, 0.2368], ["C", 0.6667, 0.1667, 0.2368], ["C", 0.8333, 0.5, 0.2368], ["C", 0.0, 0.8333, 0.2368], ["C", 0.0, 0.3333, 0.2368], ["H", 0.1667, 0.6667, 0.2604], ["H", 0.3333, 0.0, 0.2604], ["H", 0.1667, 0.1667, 0.2604], ["H", 0.3333, 0.5, 0.2604], ["H", 0.5, 0.8333, 0.2604], ["H", 0.5, 0.3333, 0.2604], ["H", 0.6667, 0.6667, 0.2604], ["H", 0.8333, 0.0, 0.2604], ["H", 0.6667, 0.1667, 0.2604], ["H", 0.8333, 0.5, 0.2604], ["H", 0.0, 0.8333, 0.2604], ["H", 0.0, 0.3333, 0.2604], ["Al", 0.9862, 0.6589, 0.6579], ["O", 0.0443, 0.3004, 0.8028], ["O", 0.5461, 0.5604, 0.8513], ["O", 0.545, 0.8725, 0.6953], ["Y", 0.7695, 0.6621, 0.7327], ["O", 0.2677, 0.9653, 0.7568], ["O", 0.7281, 0.5214, 0.8984], ["O", 0.0004, 0.4857, 0.9615], ["O", 0.2605, 0.0368, 0.8611], ["O", 0.9989, 0.7291, 0.7492], ["Y", 0.5205, 0.3916, 0.928], ["Al", 0.6727, 0.59, 0.6669], ["O", 0.2399, 0.709, 0.779], ["O", 0.7027, 0.0372, 0.9054], ["Al", 0.8385, 0.8406, 0.9496], ["O", 0.8568, 0.1896, 0.964], ["Al", 0.1356, 0.7942, 0.776], ["O", 0.1657, 0.3532, 0.6414], ["Al", 0.3667, 0.7509, 0.6787], ["O", 0.1586, 0.8288, 0.9648], ["O", 0.1362, 0.8152, 0.6434], ["O", 0.6059, 0.4506, 0.6945], ["O", 0.508, 0.626, 0.7648], ["Al", 0.4175, 0.4238, 0.7642], ["O", 0.7462, 0.2105, 0.6917], ["Al", 0.0862, 0.9357, 0.879], ["O", 0.1084, 0.0342, 0.7062], ["O", 0.0214, 0.1776, 0.9186], ["O", 0.7157, 0.7304, 0.6914], ["O", 0.1018, 0.8038, 0.8136], ["Al", 0.939, 0.3257, 0.83], ["O", 0.8489, 0.034, 0.694], ["Al", 0.2713, 0.4872, 0.8908], ["O", 0.2969, 0.2917, 0.6829], ["Y", 0.6736, 0.1779, 0.9398], ["Al", 0.989, 0.1482, 0.781], ["O", 0.3727, 0.2626, 0.7406], ["O", 0.7904, 0.883, 0.7444], ["O", 0.2486, 0.7676, 0.7046], ["Al", 0.9893, 0.6577, 0.8381], ["O", 0.0778, 0.0775, 0.7597], ["O", 0.0746, 0.5227, 0.7343], ["O", 0.764, 0.2806, 0.8209], ["Al", 0.1483, 0.1383, 0.9394], ["O", 0.4243, 0.7361, 0.8241], ["O", 0.3363, 0.6919, 0.6425], ["Al", 0.3678, 0.0308, 0.8941], ["O", 0.849, 0.336, 0.9116], ["O", 0.5236, 0.9148, 0.7629], ["O", 0.6315, 0.3151, 0.6431], ["Al", 0.0767, 0.3648, 0.7342], ["O", 0.2423, 0.4411, 0.8521], ["Al", 0.236, 0.415, 0.6764], ["O", 0.3502, 0.7071, 0.9623], ["O", 0.3998, 0.3656, 0.8015], ["Al", 0.8739, 0.042, 0.8993], ["O", 0.3417, 0.3687, 0.8998], ["Y", 0.6805, 0.2042, 0.8698], ["Y", 0.2344, 0.5267, 0.8084], ["Al", 0.2225, 0.0885, 0.7394], ["O", 0.1326, 0.4845, 0.9118], ["O", 0.6814, 0.8585, 0.8432], ["O", 0.9907, 0.51, 0.6427], ["O", 0.4838, 0.0065, 0.8659], ["Y", 0.9466, 0.5644, 0.9171], ["O", 0.6209, 0.4509, 0.7552], ["Al", 0.5171, 0.7065, 0.8542], ["O", 0.5707, 0.3303, 0.8512], ["O", 0.5141, 0.4896, 0.6437], ["O", 0.9292, 0.1869, 0.7457], ["O", 0.2427, 0.4256, 0.7547], ["Al", 0.6967, 0.8726, 0.6784], ["O", 0.0404, 0.5206, 0.8333], ["Al", 0.9508, 0.0235, 0.7268], ["O", 0.0256, 0.0255, 0.6443], ["Y", 0.6864, 0.0545, 0.7287], ["O", 0.6573, 0.3477, 0.9633], ["O", 0.8032, 0.5757, 0.8312], ["O", 0.6702, 0.8291, 0.6417], ["Y", 0.3449, 0.6707, 0.7402], ["O", 0.1702, 0.0189, 0.9131], ["Al", 0.4529, 0.0359, 0.7672], ["O", 0.584, 0.1812, 0.746], ["Al", 0.6805, 0.5209, 0.8611], ["O", 0.5137, 0.0126, 0.6438], ["Al", 0.0205, 0.3362, 0.9373], ["O", 0.0304, 0.745, 0.8743], ["O", 0.431, 0.6707, 0.889], ["O", 0.3274, 0.1636, 0.6423], ["Al", 0.3153, 0.8477, 0.9506], ["O", 0.3538, 0.8795, 0.9141], ["Y", 0.5504, 0.8188, 0.9238], ["O", 0.7979, 0.8608, 0.9141], ["O", 0.8238, 0.6513, 0.642], ["Al", 0.6021, 0.1655, 0.6667], ["Al", 0.8988, 0.2095, 0.6766], ["O", 0.684, 0.8424, 0.9655], ["O", 0.461, 0.0944, 0.8029], ["Al", 0.1735, 0.11, 0.6687], ["Al", 0.5464, 0.3058, 0.7246], ["O", 0.8371, 0.1735, 0.6411], ["O", 0.0638, 0.3194, 0.6956], ["O", 0.5088, 0.5227, 0.9627], ["O", 0.3394, 0.5808, 0.6941], ["O", 0.5149, 0.1919, 0.9086], ["Y", 0.6209, 0.3444, 0.8026], ["O", 0.9638, 0.9949, 0.8677], ["O", 0.315, 0.1842, 0.9614], ["O", 0.8441, 0.6875, 0.9625], ["O", 0.9997, 0.9971, 0.9643], ["O", 0.1512, 0.3156, 0.9625], ["Al", 0.8522, 0.0105, 0.8411], ["Al", 0.4634, 0.3146, 0.6669], ["Y", 0.6303, 0.824, 0.7917], ["O", 0.4805, 0.1845, 0.6912], ["O", 0.8782, 0.1766, 0.8563], ["O", 0.8588, 0.0096, 0.8024], ["Y", 0.3528, 0.3121, 0.8507], ["Al", 0.069, 0.6684, 0.7192], ["O", 0.4895, 0.9906, 0.9649], ["Y", 0.3418, 0.9108, 0.8311], ["O", 0.9335, 0.6435, 0.6946]]}, "structure_after_r2scan": {"lattice_angstrom": [[9.228, 5.328, 0.0], [-9.228, 5.328, 0.0], [0.0, 0.0, 45.202]], "sites_fractional": [["Si", 0.9993, 0.4986, 0.6066], ["Si", 0.1624, 0.829, 0.6075], ["Si", 0.0033, 0.0037, 0.608], ["Si", 0.167, 0.3365, 0.6062], ["Si", 0.3341, 0.6711, 0.6072], ["Si", 0.3299, 0.1614, 0.6052], ["Si", 0.4999, 0.4963, 0.6065], ["Si", 0.6672, 0.8334, 0.6061], ["Si", 0.5022, 0.9992, 0.6074], ["Si", 0.6617, 0.3281, 0.6062], ["Si", 0.8301, 0.6634, 0.6048], ["Si", 0.8346, 0.1672, 0.6057], ["C", 0.1657, 0.6656, 0.5926], ["C", 0.3316, 0.9953, 0.5934], ["C", 0.1669, 0.1681, 0.5924], ["C", 0.3361, 0.5028, 0.5936], ["C", 0.5013, 0.8342, 0.5926], ["C", 0.4971, 0.3299, 0.5923], ["C", 0.6644, 0.6642, 0.5926], ["C", 0.8354, 0.0001, 0.5931], ["C", 0.6667, 0.1659, 0.5924], ["C", 0.8299, 0.4962, 0.5926], ["C", 0.9978, 0.8333, 0.5932], ["C", 0.0001, 0.3338, 0.5922], ["Si", 0.1666, 0.6666, 0.5509], ["Si", 0.3328, 0.9983, 0.551], ["Si", 0.1663, 0.1667, 0.5507], ["Si", 0.3341, 0.5008, 0.5511], ["Si", 0.5001, 0.8337, 0.5509], ["Si", 0.4993, 0.3327, 0.5505], ["Si", 0.6659, 0.666, 0.5505], ["Si", 0.8341, 0.0, 0.551], ["Si", 0.6666, 0.1665, 0.5507], ["Si", 0.8326, 0.4987, 0.5506], ["Si", 0.9996, 0.8337, 0.551], ["Si", 0.0, 0.3337, 0.5506], ["C", 0.1667, 0.5, 0.5368], ["C", 0.3333, 0.8333, 0.5368], ["C", 0.1667, 1.0, 0.5368], ["C", 0.3333, 0.3333, 0.5368], ["C", 0.5, 0.6667, 0.5368], ["C", 0.5, 0.1667, 0.5368], ["C", 0.6667, 0.5, 0.5368], ["C", 0.8333, 0.8333, 0.5368], ["C", 0.6667, 1.0, 0.5368], ["C", 0.8333, 0.3333, 0.5368], ["C", 0.0, 0.6667, 0.5368], ["C", 0.0, 0.1667, 0.5368], ["Si", 0.1667, 0.5, 0.4949], ["Si", 0.3333, 0.8333, 0.4949], ["Si", 0.1667, 1.0, 0.4949], ["Si", 0.3333, 0.3333, 0.4949], ["Si", 0.5, 0.6667, 0.4949], ["Si", 0.5, 0.1667, 0.4949], ["Si", 0.6667, 0.5, 0.4949], ["Si", 0.8333, 0.8333, 0.4949], ["Si", 0.6667, 1.0, 0.4949], ["Si", 0.8333, 0.3333, 0.4949], ["Si", 0.0, 0.6667, 0.4949], ["Si", 0.0, 0.1667, 0.4949], ["C", 0.1667, 0.6667, 0.4809], ["C", 0.3333, 0.0, 0.4809], ["C", 0.1667, 0.1667, 0.4809], ["C", 0.3333, 0.5, 0.4809], ["C", 0.5, 0.8333, 0.4809], ["C", 0.5, 0.3333, 0.4809], ["C", 0.6667, 0.6667, 0.4809], ["C", 0.8333, 0.0, 0.4809], ["C", 0.6667, 0.1667, 0.4809], ["C", 0.8333, 0.5, 0.4809], ["C", 0.0, 0.8333, 0.4809], ["C", 0.0, 0.3333, 0.4809], ["Si", 0.1667, 0.6667, 0.4391], ["Si", 0.3333, 0.0, 0.4391], ["Si", 0.1667, 0.1667, 0.4391], ["Si", 0.3333, 0.5, 0.4391], ["Si", 0.5, 0.8333, 0.4391], ["Si", 0.5, 0.3333, 0.4391], ["Si", 0.6667, 0.6667, 0.4391], ["Si", 0.8333, 0.0, 0.4391], ["Si", 0.6667, 0.1667, 0.4391], ["Si", 0.8333, 0.5, 0.4391], ["Si", 0.0, 0.8333, 0.4391], ["Si", 0.0, 0.3333, 0.4391], ["C", 1.0, 0.5, 0.4253], ["C", 0.1667, 0.8333, 0.4253], ["C", 0.0, 0.0, 0.4253], ["C", 0.1667, 0.3333, 0.4253], ["C", 0.3333, 0.6667, 0.4253], ["C", 0.3333, 0.1667, 0.4253], ["C", 0.5, 0.5, 0.4253], ["C", 0.6667, 0.8333, 0.4253], ["C", 0.5, 1.0, 0.4253], ["C", 0.6667, 0.3333, 0.4253], ["C", 0.8333, 0.6667, 0.4253], ["C", 0.8333, 0.1667, 0.4253], ["Si", 1.0, 0.5, 0.3835], ["Si", 0.1667, 0.8333, 0.3835], ["Si", 0.0, 0.0, 0.3835], ["Si", 0.1667, 0.3333, 0.3835], ["Si", 0.3333, 0.6667, 0.3835], ["Si", 0.3333, 0.1667, 0.3835], ["Si", 0.5, 0.5, 0.3835], ["Si", 0.6667, 0.8333, 0.3835], ["Si", 0.5, 1.0, 0.3835], ["Si", 0.6667, 0.3333, 0.3835], ["Si", 0.8333, 0.6667, 0.3835], ["Si", 0.8333, 0.1667, 0.3835], ["C", 0.1667, 0.6667, 0.3695], ["C", 0.3333, 0.0, 0.3695], ["C", 0.1667, 0.1667, 0.3695], ["C", 0.3333, 0.5, 0.3695], ["C", 0.5, 0.8333, 0.3695], ["C", 0.5, 0.3333, 0.3695], ["C", 0.6667, 0.6667, 0.3695], ["C", 0.8333, 0.0, 0.3695], ["C", 0.6667, 0.1667, 0.3695], ["C", 0.8333, 0.5, 0.3695], ["C", 0.0, 0.8333, 0.3695], ["C", 0.0, 0.3333, 0.3695], ["H", 0.1667, 0.6667, 0.3458], ["H", 0.3333, 0.0, 0.3458], ["H", 0.1667, 0.1667, 0.3458], ["H", 0.3333, 0.5, 0.3458], ["H", 0.5, 0.8333, 0.3458], ["H", 0.5, 0.3333, 0.3458], ["H", 0.6667, 0.6667, 0.3458], ["H", 0.8333, 0.0, 0.3458], ["H", 0.6667, 0.1667, 0.3458], ["H", 0.8333, 0.5, 0.3458], ["H", 0.0, 0.8333, 0.3458], ["H", 0.0, 0.3333, 0.3458], ["Si", 0.0006, 0.4969, 0.9981], ["Si", 0.1618, 0.8309, 0.001], ["Si", 0.0014, 0.0007, 0.0017], ["Si", 0.1654, 0.3313, 0.9987], ["Si", 0.3352, 0.6691, 0.9991], ["Si", 0.3301, 0.1696, 0.9979], ["Si", 0.5013, 0.5044, 0.9979], ["Si", 0.6684, 0.8343, 0.0017], ["Si", 0.4979, 0.9983, 0.0018], ["Si", 0.6645, 0.3372, 0.9993], ["Si", 0.8341, 0.6668, 0.9993], ["Si", 0.8411, 0.1709, 0.0003], ["C", 0.1661, 0.665, 0.0133], ["C", 0.3314, 0.0019, 0.0133], ["C", 0.1667, 0.1673, 0.0139], ["C", 0.3328, 0.5008, 0.012], ["C", 0.5011, 0.8334, 0.0145], ["C", 0.4976, 0.3347, 0.0128], ["C", 0.6678, 0.6668, 0.0139], ["C", 0.8351, 0.002, 0.0144], ["C", 0.668, 0.1682, 0.0125], ["C", 0.8347, 0.5006, 0.0125], ["C", 0.9983, 0.8327, 0.0145], ["C", 0.0033, 0.3356, 0.0142], ["Si", 0.1663, 0.6654, 0.0553], ["Si", 0.3328, 0.0009, 0.0554], ["Si", 0.1669, 0.167, 0.0556], ["Si", 0.3329, 0.5, 0.0548], ["Si", 0.4999, 0.8327, 0.056], ["Si", 0.4991, 0.3335, 0.055], ["Si", 0.6667, 0.666, 0.0555], ["Si", 0.8338, 0.0006, 0.056], ["Si", 0.667, 0.1671, 0.0553], ["Si", 0.8338, 0.5004, 0.055], ["Si", 0.9994, 0.8328, 0.056], ["Si", 0.0011, 0.3342, 0.0556], ["C", 0.1667, 0.5, 0.0695], ["C", 0.3333, 0.8333, 0.0695], ["C", 0.1667, 1.0, 0.0695], ["C", 0.3333, 0.3333, 0.0695], ["C", 0.5, 0.6667, 0.0695], ["C", 0.5, 0.1667, 0.0695], ["C", 0.6667, 0.5, 0.0695], ["C", 0.8333, 0.8333, 0.0695], ["C", 0.6667, 1.0, 0.0695], ["C", 0.8333, 0.3333, 0.0695], ["C", 0.0, 0.6667, 0.0695], ["C", 0.0, 0.1667, 0.0695], ["Si", 0.1667, 0.5, 0.1114], ["Si", 0.3333, 0.8333, 0.1114], ["Si", 0.1667, 1.0, 0.1114], ["Si", 0.3333, 0.3333, 0.1114], ["Si", 0.5, 0.6667, 0.1114], ["Si", 0.5, 0.1667, 0.1114], ["Si", 0.6667, 0.5, 0.1114], ["Si", 0.8333, 0.8333, 0.1114], ["Si", 0.6667, 1.0, 0.1114], ["Si", 0.8333, 0.3333, 0.1114], ["Si", 0.0, 0.6667, 0.1114], ["Si", 0.0, 0.1667, 0.1114], ["C", 0.1667, 0.6667, 0.1254], ["C", 0.3333, 0.0, 0.1254], ["C", 0.1667, 0.1667, 0.1254], ["C", 0.3333, 0.5, 0.1254], ["C", 0.5, 0.8333, 0.1254], ["C", 0.5, 0.3333, 0.1254], ["C", 0.6667, 0.6667, 0.1254], ["C", 0.8333, 0.0, 0.1254], ["C", 0.6667, 0.1667, 0.1254], ["C", 0.8333, 0.5, 0.1254], ["C", 0.0, 0.8333, 0.1254], ["C", 0.0, 0.3333, 0.1254], ["Si", 0.1667, 0.6667, 0.1671], ["Si", 0.3333, 0.0, 0.1671], ["Si", 0.1667, 0.1667, 0.1671], ["Si", 0.3333, 0.5, 0.1671], ["Si", 0.5, 0.8333, 0.1671], ["Si", 0.5, 0.3333, 0.1671], ["Si", 0.6667, 0.6667, 0.1671], ["Si", 0.8333, 0.0, 0.1671], ["Si", 0.6667, 0.1667, 0.1671], ["Si", 0.8333, 0.5, 0.1671], ["Si", 0.0, 0.8333, 0.1671], ["Si", 0.0, 0.3333, 0.1671], ["C", 1.0, 0.5, 0.1809], ["C", 0.1667, 0.8333, 0.1809], ["C", 0.0, 0.0, 0.1809], ["C", 0.1667, 0.3333, 0.1809], ["C", 0.3333, 0.6667, 0.1809], ["C", 0.3333, 0.1667, 0.1809], ["C", 0.5, 0.5, 0.1809], ["C", 0.6667, 0.8333, 0.1809], ["C", 0.5, 1.0, 0.1809], ["C", 0.6667, 0.3333, 0.1809], ["C", 0.8333, 0.6667, 0.1809], ["C", 0.8333, 0.1667, 0.1809], ["Si", 1.0, 0.5, 0.2228], ["Si", 0.1667, 0.8333, 0.2228], ["Si", 0.0, 0.0, 0.2228], ["Si", 0.1667, 0.3333, 0.2228], ["Si", 0.3333, 0.6667, 0.2228], ["Si", 0.3333, 0.1667, 0.2228], ["Si", 0.5, 0.5, 0.2228], ["Si", 0.6667, 0.8333, 0.2228], ["Si", 0.5, 1.0, 0.2228], ["Si", 0.6667, 0.3333, 0.2228], ["Si", 0.8333, 0.6667, 0.2228], ["Si", 0.8333, 0.1667, 0.2228], ["C", 0.1667, 0.6667, 0.2368], ["C", 0.3333, 0.0, 0.2368], ["C", 0.1667, 0.1667, 0.2368], ["C", 0.3333, 0.5, 0.2368], ["C", 0.5, 0.8333, 0.2368], ["C", 0.5, 0.3333, 0.2368], ["C", 0.6667, 0.6667, 0.2368], ["C", 0.8333, 0.0, 0.2368], ["C", 0.6667, 0.1667, 0.2368], ["C", 0.8333, 0.5, 0.2368], ["C", 0.0, 0.8333, 0.2368], ["C", 0.0, 0.3333, 0.2368], ["H", 0.1667, 0.6667, 0.2604], ["H", 0.3333, 0.0, 0.2604], ["H", 0.1667, 0.1667, 0.2604], ["H", 0.3333, 0.5, 0.2604], ["H", 0.5, 0.8333, 0.2604], ["H", 0.5, 0.3333, 0.2604], ["H", 0.6667, 0.6667, 0.2604], ["H", 0.8333, 0.0, 0.2604], ["H", 0.6667, 0.1667, 0.2604], ["H", 0.8333, 0.5, 0.2604], ["H", 0.0, 0.8333, 0.2604], ["H", 0.0, 0.3333, 0.2604], ["Al", 0.9888, 0.6563, 0.658], ["O", 0.0407, 0.2732, 0.8043], ["O", 0.5394, 0.533, 0.8516], ["O", 0.5414, 0.8543, 0.6958], ["Y", 0.7594, 0.6401, 0.7331], ["O", 0.2612, 0.9422, 0.7574], ["O", 0.7208, 0.4988, 0.8989], ["O", 0.9982, 0.4794, 0.9618], ["O", 0.2571, 0.0082, 0.8623], ["O", 0.9912, 0.7038, 0.7501], ["Y", 0.5124, 0.3724, 0.9292], ["Al", 0.6747, 0.5751, 0.6672], ["O", 0.2368, 0.688, 0.7796], ["O", 0.6983, 0.0242, 0.9062], ["Al", 0.8389, 0.8363, 0.9492], ["O", 0.8576, 0.1839, 0.9642], ["Al", 0.129, 0.77, 0.7767], ["O", 0.1651, 0.3467, 0.6417], ["Al", 0.3625, 0.734, 0.6794], ["O", 0.1597, 0.8241, 0.9649], ["O", 0.1368, 0.8145, 0.6436], ["O", 0.605, 0.4367, 0.6951], ["O", 0.5108, 0.6035, 0.7638], ["Al", 0.4163, 0.4009, 0.7646], ["O", 0.7471, 0.1958, 0.6928], ["Al", 0.0824, 0.913, 0.8804], ["O", 0.1073, 0.0172, 0.706], ["O", 0.018, 0.1658, 0.9183], ["O", 0.7124, 0.7143, 0.6915], ["O", 0.0969, 0.7783, 0.8146], ["Al", 0.9373, 0.2994, 0.8317], ["O", 0.8461, 0.0164, 0.6941], ["Al", 0.2672, 0.4673, 0.8914], ["O", 0.2963, 0.2765, 0.6832], ["Y", 0.672, 0.1654, 0.9405], ["Al", 0.9839, 0.1247, 0.7812], ["O", 0.3687, 0.2404, 0.7408], ["O", 0.7872, 0.8646, 0.7443], ["O", 0.2435, 0.7474, 0.7056], ["Al", 0.9852, 0.633, 0.8392], ["O", 0.0731, 0.0553, 0.7597], ["O", 0.0702, 0.5016, 0.7348], ["O", 0.7623, 0.255, 0.8227], ["Al", 0.1449, 0.127, 0.9392], ["O", 0.4201, 0.7097, 0.8246], ["O", 0.3364, 0.687, 0.6427], ["Al", 0.3717, 0.0097, 0.8932], ["O", 0.8484, 0.3213, 0.9119], ["O", 0.5194, 0.8905, 0.7628], ["O", 0.634, 0.3105, 0.6433], ["Al", 0.0748, 0.345, 0.7347], ["O", 0.2388, 0.4198, 0.8527], ["Al", 0.2337, 0.3978, 0.6768], ["O", 0.3489, 0.6991, 0.9627], ["O", 0.3991, 0.342, 0.8018], ["Al", 0.8721, 0.0336, 0.8979], ["O", 0.3338, 0.3455, 0.9003], ["Y", 0.6795, 0.1852, 0.8709], ["Y", 0.2287, 0.5032, 0.8089], ["Al", 0.2186, 0.0665, 0.7397], ["O", 0.1308, 0.4701, 0.912], ["O", 0.6784, 0.8299, 0.8429], ["O", 0.9934, 0.5087, 0.6426], ["O", 0.4847, 0.9851, 0.8654], ["Y", 0.9407, 0.5499, 0.918], ["O", 0.6183, 0.4259, 0.7553], ["Al", 0.5136, 0.6805, 0.8546], ["O", 0.5649, 0.3052, 0.8516], ["O", 0.5155, 0.4815, 0.6441], ["O", 0.9271, 0.1687, 0.7463], ["O", 0.2404, 0.4063, 0.7557], ["Al", 0.693, 0.8554, 0.6785], ["O", 0.0362, 0.4953, 0.8342], ["Al", 0.9481, 0.0032, 0.7266], ["O", 0.0253, 0.0221, 0.6443], ["Y", 0.6841, 0.0347, 0.7289], ["O", 0.6564, 0.3382, 0.9631], ["O", 0.7994, 0.5489, 0.8322], ["O", 0.6715, 0.8257, 0.6417], ["Y", 0.3426, 0.65, 0.7406], ["O", 0.1582, 0.0005, 0.9141], ["Al", 0.4468, 0.01, 0.7671], ["O", 0.5763, 0.1555, 0.7458], ["Al", 0.6747, 0.4958, 0.8616], ["O", 0.5162, 0.0088, 0.6434], ["Al", 0.017, 0.3235, 0.9375], ["O", 0.0249, 0.7207, 0.8754], ["O", 0.4303, 0.6488, 0.8895], ["O", 0.3279, 0.1556, 0.642], ["Al", 0.3136, 0.838, 0.9506], ["O", 0.3509, 0.8597, 0.9139], ["Y", 0.5468, 0.803, 0.924], ["O", 0.7957, 0.8517, 0.9135], ["O", 0.8255, 0.6468, 0.6422], ["Al", 0.6109, 0.1597, 0.6662], ["Al", 0.8975, 0.1923, 0.6768], ["O", 0.6847, 0.8391, 0.9653], ["O", 0.4592, 0.0683, 0.803], ["Al", 0.1741, 0.0953, 0.6685], ["Al", 0.5431, 0.2845, 0.7247], ["O", 0.8328, 0.1711, 0.6416], ["O", 0.0622, 0.2996, 0.6962], ["O", 0.5077, 0.5147, 0.9622], ["O", 0.3352, 0.5635, 0.6943], ["O", 0.5116, 0.1721, 0.9086], ["Y", 0.6169, 0.3174, 0.8035], ["O", 0.9641, 0.9725, 0.8671], ["O", 0.3136, 0.1781, 0.9614], ["O", 0.8426, 0.6831, 0.9626], ["O", 0.9978, 0.9915, 0.9645], ["O", 0.149, 0.3081, 0.9626], ["Al", 0.849, 0.9813, 0.8409], ["Al", 0.4641, 0.3023, 0.6668], ["Y", 0.626, 0.8, 0.7918], ["O", 0.4839, 0.1723, 0.6905], ["O", 0.8738, 0.1459, 0.8581], ["O", 0.8532, 0.9851, 0.8023], ["Y", 0.3482, 0.2898, 0.8512], ["Al", 0.0626, 0.6467, 0.7197], ["O", 0.4845, 0.9833, 0.9649], ["Y", 0.339, 0.8847, 0.8313], ["O", 0.9314, 0.6296, 0.6946]]}, "definitions": "The barrier for holes is the channel's valence edge less the insulator's, and that for electrons is the insulator's conduction edge less the channel's. By our own rule, the glass's valence edge passes over one filled level for every 20 anions, which in oxides usually puts it 0.2 to 0.7 eV under the highest, and with nitrogen can put it further. Its conduction edge passes over up to as many empty levels that are spread over fewer than ten atoms.", "run_times": ["r²SCAN and HSE06 on the channel's crystal (8 atoms): 8 s on 16 vCPUs (Intel Xeon).", "melt, quench and vibrations of the glass with PET-MAD, 6 runs (115 atoms): 1,015 to 2,264 s each on 4 vCPUs (AMD EPYC, Intel Xeon).", "r²SCAN relaxation of the glass in the DFT code, 6 runs (115 atoms): 102 to 998 s each on 16 vCPUs (AMD EPYC, Intel Xeon).", "levels of the glass in the DFT code, once with HSE06 and twice with dielectric-dependent PBE0, 6 runs (115 atoms): 194 to 282 s each on 16 vCPUs (AMD EPYC, Intel Xeon).", "melt and quench of the insulator on the channel with PET-MAD, 10 runs (290 atoms): 808 to 1,648 s each on 16 vCPUs (AMD EPYC, Intel Xeon).", "r²SCAN relaxation of the stack in the DFT code, 10 runs (386 atoms): 159 to 420 s each on 16 vCPUs (AMD EPYC, Intel Xeon)."]}